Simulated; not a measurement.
{"formula": "Ta3WSe2S6", "space_group": "Imm2", "property": "orbital make-up of the electronic states", "method": {"name": "r²SCAN+rVV10, with Löwdin's projections of the states", "program": "our DFT code", "known_error": "In our tests on 61 crystals, our DFT code and VASP agreed within 0.05 eV on a centre and 1 point on a share nine times in ten, but another choice of orbitals often changes a share by 10 to 60% of itself, and typically moves a centre by 0.1 eV, or by 0.3 for an early metal's d and 0.7 for a metal's p."}, "notes": ["Our DFT code projects the states on free atoms' orbitals, made orthogonal by Löwdin's method, and our own script averages over energy, so counts and shares are approximate.", "A shell's centre is the mean energy of the middle 80% of its filled states, over all its element's atoms, and its marks are the means around their 10% and 90% points. Its count includes its share of the bonds, so a formally empty shell has one too.", "Energies are from the Fermi level, and states are counted down to −17 eV. A shell may have gaps between its marks, so its centre is a mean and needn't be a level. Weight in a distant band can pull a mark far out, and the centre too.", "Densities of states are of both spins, and are converged to about 5%, except beside narrow peaks and in dips. Those at the Fermi level are averaged over about 0.1 eV, so beside a steep edge they take in its tail.", "The rest of the states lies in shells that aren't named, such as most elements' outer s, or in no orbital, as between the atoms. Most metals' empty p shells aren't projected on, so their neighbours' counts and shares take in part of that weight.", "These states are calculated without spin–orbit coupling, which would split Se 4p, Ta 5d and W 5d.", "The remaining notes are on the crystal's structure and ground state.", "The magnetic orders were compared without spin–orbit coupling, which is strong on Ta, and can change which is lowest.", "r²SCAN+rVV10 can give a metal moments that are too large, or that the real one lacks, and can choose the wrong order."], "structure": {"cell": {"a": 3.324, "b": 24.84, "c": 5.748}, "sites": [["Ta", "2a", 0, 0, 0], ["Ta", "4d", 0, 0.2499, 0.0079], ["W", "2b", 0, 0.5, 0.0078], ["Se", "4d", 0, 0.3198, 0.6754], ["S", "4d", 0, 0.0607, 0.3428], ["S", "4d", 0, 0.1885, 0.6752], ["S", "4d", 0, 0.438, 0.3337]], "relaxed_in": "r²SCAN+rVV10", "starting_structure": "a calculated one, made by putting other elements into a structure from the Materials Project or the Crystallography Open Database and relaxing it with the learned potential PET-OMat"}, "values": {"filled_shells": {"Ta 5d": {"electrons_per_atom": 3.9, "centre_eV": null, "lower_mark_eV": null, "upper_mark_eV": -0.4}, "W 5d": {"electrons_per_atom": 4.8, "centre_eV": -3.17, "lower_mark_eV": null, "upper_mark_eV": -0.4}, "Se 4p": {"electrons_per_atom": 4.3, "centre_eV": -2.85, "lower_mark_eV": -5.3, "upper_mark_eV": -1.0}, "S 3p": {"electrons_per_atom": 4.4, "centre_eV": -3.41, "lower_mark_eV": -5.6, "upper_mark_eV": -1.3}}, "states_at_the_fermi_level_per_eV_per_atom": 0.25, "mean_states_per_eV_per_atom_in_ranges_from_the_fermi_level": {"−1.5 to 0 eV": 0.54, "−0.3 to 0 eV": 0.52, "0 to 0.3 eV": 0.24, "0 to 1.5 eV": 0.17}, "shares_at_the_fermi_level_percent": {"Ta 5d": 51, "W 5d": 20, "S 3p": 17, "Se 4p": 6, "the rest": 5}, "states_at_the_fermi_level_per_eV_per_atom_of_its_element": {"Ta 5d": 0.51, "W 5d": 0.59, "Se 4p": 0.089, "S 3p": 0.087}}, "ground_state": {"method": "r²SCAN+rVV10", "program": "our DFT code", "energy_above_hull_meV_per_atom": 19, "magnetic_order": "antiferromagnetic"}, "notes_on_the_results": {"notes": ["Part of Ta 5d lies far down, among the s bands, which pull its lower mark down to −9.5 eV, and can pull its centre too, which comes out at −3.21 eV, so neither is given as a value.", "Part of W 5d lies far down, among the s bands, which pull its lower mark down to −8.6 eV, so that isn't given as a value.", "Within 1.5 eV of the Fermi level the density of states, per eV and atom and averaged over about 0.1 eV, is highest (0.79) at the lower end of that range. Within 1.5 eV of the Fermi level it is lowest (0.005) at the upper end of that range."]}, "run_times": {"this_property": ["Our DFT code, r²SCAN+rVV10 single point with density of states (24 atoms, 484 k-points, 2,400-point k-mesh for the density of states, spin-polarised): 29 min on 16 vCPUs (AMD EPYC)."]}}